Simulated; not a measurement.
{"formula": "Ni2MnTe3", "space_group": "P2_1/m", "property": "electric field gradients and quadrupole couplings", "method": {"name": "r²SCAN+rVV10", "program": "our DFT code", "known_error": "In our tests on 74 crystals, none a known magnet or with a U, 83 quadrupole couplings lay typically 10% from the measured ones, but small ones can be far off, and in four salts with nearly degenerate d orbitals Fe's Mössbauer splittings were mostly 1.6 to 3 times too large."}, "notes": ["The gradients are for atoms at rest. Vzz is the tensor's principal value of largest size. A coupling is the size of eQVzz/h, for the isotope's tabulated quadrupole moment Q (Stone, IAEA, INDC(NDS)-0833, 2021). A site's number counts its element's sites in the structure's order.", "Spin–orbit coupling is left out, which can move the gradients at and beside Te. In our tests it moved some heavy elements' by next to nothing, and Bi's in Bi₂Se₃ by over half.", "The gradients are those of the magnetic state, whose order, uneven filling of the orbitals or slight distortion can give a site a gradient or an asymmetry that the structure's symmetry forbids. Where it makes a site's atoms differ, the largest is given. An NQR line leaves out the hyperfine field of that order, which would split it.", "The remaining notes are on the crystal's structure and ground state.", "r²SCAN+rVV10 can give a metal moments that are too large, or that the real one lacks, and can choose the wrong order."], "caution": "Some of these results are doubtful; see the notes after them.", "values": {"sites": {"Ni1": {"Vzz_1e21_V_per_m2": 2.12, "asymmetry": 0.35, "isotope": "61Ni", "quadrupole_coupling_size_MHz": 8.29, "highest_NQR_line_MHz": 4.23}, "Ni2": {"Vzz_1e21_V_per_m2": 3.58, "asymmetry": 0.41, "isotope": "61Ni", "quadrupole_coupling_size_MHz": 14.0, "highest_NQR_line_MHz": 7.2}, "Mn": {"Vzz_1e21_V_per_m2": -1.44, "asymmetry": 0.89, "Vzz_axis": "at 26° to its shortest bond (to Ni)", "isotope": "55Mn", "quadrupole_coupling_size_MHz": 11.5, "highest_NQR_line_MHz": 3.09}, "Te1": {"Vzz_1e21_V_per_m2": -14.3, "asymmetry": 0.27}, "Te2": {"Vzz_1e21_V_per_m2": -7.55, "asymmetry": 0.02}, "Te3": {"Vzz_1e21_V_per_m2": -9.96, "asymmetry": 0.32}}}, "structure": {"cell": {"a": 7.312, "b": 3.778, "c": 9.917, "beta": 105.44}, "sites": [["Ni", "2e", 0.0424, 0.25, 0.4264], ["Ni", "2e", 0.5994, 0.25, 0.0917], ["Mn", "2e", 0.203, 0.25, 0.7026], ["Te", "2e", 0.5765, 0.25, 0.8357], ["Te", "2e", 0.7296, 0.25, 0.5002], ["Te", "2e", 0.9558, 0.25, 0.1647]], "relaxed_in": "r²SCAN+rVV10", "starting_structure": "a calculated one from the Open Quantum Materials Database"}, "ground_state": {"method": "r²SCAN+rVV10", "program": "our DFT code", "energy_above_hull_meV_per_atom": 49, "magnetic_order": "ferrimagnetic", "kind_of_order_is_decided_in_this_method": false}, "notes_on_the_results": {"notes": ["By Löwdin's projections, Mn's d orbitals hold 5.60 electrons, and dxy + dx²−y² − (dxz + dyz)/2 − dz² is −0.02, with z along the axis of Vzz. These counts move charge from anions to cations, so they compare only between sites with like neighbours, and to about 0.03 electron. A positive imbalance makes Vzz more positive, but uneven p orbitals, which aren't counted, often outweigh it.", "The gradient at Ni1 and Ni2 is less sure than the known error says. In our repeats of gradients over 0.3 × 10²¹ V/m² that passed our other checks, our DFT code's and VASP's sizes differed by over a quarter at 17 of 48 sites of Ni and 12 of 44 of Ir, against 4% of all others.", "At Ni1, Ni2, Te1, Te2 and Te3, a coarser mesh of k-points may change the gradient by up to a quarter, or by 0.04 × 10²¹ V/m² where it is small.", "Where the asymmetry is near 1, Vzz's sign and axis say little.", "The remaining notes are on the crystal's structure and ground state.", "The magnetic order is undecided, since the lowest states are too close to rank with confidence."]}, "run_times": {"this_property": ["Our DFT code, r²SCAN+rVV10 single point with electric field gradients, 2 runs (12 atoms, spin-polarised): 2.8 min (336 k-points) and 4.2 min (700 k-points) on 16 vCPUs (Intel Xeon).", "Our DFT code, r²SCAN+rVV10 single point (12 atoms, 336 k-points, spin-polarised): 1.8 min on 16 vCPUs (AMD EPYC).", "Together these used 2.4 vCPU-hours."]}}